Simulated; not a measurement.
{"formula": "Na2CaUTe4", "space_group": "P2/m", "property": "electric field gradients and quadrupole couplings", "method": {"name": "r²SCAN+rVV10", "program": "dft", "known_error": "In our tests on 74 crystals, none a known magnet or with a U, 83 quadrupole couplings lay typically 10% from the measured ones, but small ones can be far off, and in four salts with nearly degenerate d orbitals Fe's Mössbauer splittings were mostly 1.6 to 3 times too large."}, "notes": ["The gradients are for atoms at rest. Vzz is the tensor's principal value of largest size. A coupling is the size of eQVzz/h, for the isotope's tabulated quadrupole moment Q (Stone, IAEA, INDC(NDS)-0833, 2021). A site's number counts its element's sites in the structure's order.", "Spin–orbit coupling is left out, which can move the gradients at and beside U and Te. In our tests it moved some heavy elements' by next to nothing, and Bi's in Bi₂Se₃ by over half.", "The gradients are those of the magnetic state, whose order, uneven filling of the orbitals or slight distortion can give a site a gradient or an asymmetry that the structure's symmetry forbids. Where it makes a site's atoms differ, the largest is given. An NQR line leaves out the hyperfine field of that order, which would split it.", "The remaining notes are on the crystal's structure and ground state.", "A partly filled 5f shell has several states in r²SCAN, and a calculation can end in one that is up to 0.1 eV per atom above the lowest, with another gap and another ranking of the magnetic orders. In our tests, r²SCAN's volumes for metals with moments on uranium ran from 4% too small to 7% too large.", "DFT can miss strong correlation in the 5f bands of uranium, so the real states at the Fermi level may be quite different.", "r²SCAN+rVV10 can give a metal moments that are too large, or that the real one lacks, and can choose the wrong order."], "caution": "Some of these results are doubtful; see the notes after them.", "structure": {"cell": {"a": 7.701, "b": 4.488, "c": 7.809, "beta": 109.12}, "sites": [["Na", "1a", 0, 0, 0], ["Na", "1e", 0.5, 0.5, 0], ["Ca", "1f", 0, 0.5, 0.5], ["U", "1g", 0.5, 0, 0.5], ["Te", "2m", 0.2561, 0, 0.737], ["Te", "2n", 0.2616, 0.5, 0.2629]], "relaxed_in": "r²SCAN+rVV10", "starting_structure": "a calculated one from the Alexandria database"}, "values": {"sites": {"Na1": {"Vzz_1e21_V_per_m2": 0.07, "asymmetry": 0.59, "Vzz_axis": "along b", "isotope": "23Na", "quadrupole_coupling_size_MHz": 0.179, "highest_NQR_line_MHz": 0.095}, "Na2": {"Vzz_1e21_V_per_m2": 0.11, "asymmetry": 0.51, "Vzz_axis": "at 30° to its shortest bond (to Te)", "isotope": "23Na", "quadrupole_coupling_size_MHz": 0.288, "highest_NQR_line_MHz": 0.15}, "Ca": {"Vzz_1e21_V_per_m2": 0.43, "asymmetry": 0.21, "isotope": "43Ca", "quadrupole_coupling_size_MHz": 0.42, "highest_NQR_line_MHz": 0.089}, "U": {"Vzz_1e21_V_per_m2": null}, "Te1": {"Vzz_1e21_V_per_m2": 4.02, "asymmetry": 0.52}, "Te2": {"Vzz_1e21_V_per_m2": -2.79, "asymmetry": 0.9}}}, "ground_state": {"method": "r²SCAN+rVV10", "program": "dft", "energy_above_hull_meV_per_atom": 10, "magnetic_order": "ferromagnetic", "kind_of_order_is_decided_in_this_method": false}, "notes_on_the_results": {"notes": ["In 10²¹ V/m², Vzz comes out as −2.86 (asymmetry 0.97) at U. That isn't given as a value, since the f shell may be partly filled, and this calculation can't be relied on for which of its orbitals are filled.", "At Na1, a coarser mesh of k-points changes the gradient by 11%.", "At Ca, Te1 and Te2, a coarser mesh of k-points may change the gradient by up to a quarter, or by 0.04 × 10²¹ V/m² where it is small.", "Where the asymmetry is near 1, Vzz's sign and axis say little.", "The remaining notes are on the crystal's structure and ground state.", "The ground state's moments on uranium are the spins alone, without the orbital moments that spin–orbit coupling brings. The real moments on uranium, and their order, may be quite different, and in many such metals they vanish.", "The magnetic order is undecided, since the lowest states are too close to rank with confidence."]}, "run_times": {"this_property": ["r²SCAN+rVV10 single point with electric field gradients, 2 runs (8 atoms, spin-polarised): 3.6 min (686 k-points) and 6.9 min (1,458 k-points) on 16 vCPUs (Intel Xeon)."]}}